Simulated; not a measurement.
{"formula": "Ag2P2O5F2", "space_group": "C2/c", "property": "electronic permittivity and Born charges", "method": {"name": "HSE06 perturbation theory, with the ions held, on the structure from r²SCAN+rVV10", "program": "dft", "known_error": "In our tests of HSE06 on 19 crystals without moments, the electronic permittivity was typically 2% from the measured one, and at worst 35% too low."}, "notes": ["The indices and the reflectance, at normal incidence, hold well below the gap and above the vibrations, and the polarisability is by Clausius and Mossotti's relation. A single permittivity is a mean over directions, and the single index and the reflectance follow from the mean electronic permittivity. The principal indices are listed lowest first, and the birefringence is their spread.", "Tensors have x along a and y in the plane of a and b, and a Born tensor is that of the atom at its site's listed position, with a row for each direction of the field. An element's sites are numbered in the structure's order.", "The structure's stability wasn't tested in HSE06.", "The remaining notes are on the crystal's structure and ground state.", "r²SCAN+rVV10 puts Cu's and Ag's filled d levels too high, so such a compound's gap is typically 0.8 to 1.5 eV too narrow, and can close."], "structure": {"cell": {"a": 11.863, "b": 7.425, "c": 6.522, "beta": 90.94}, "sites": [["Ag", "8f", 0.1389, 0.1289, 0.3741], ["P", "8f", 0.1043, 0.2924, 0.8688], ["O", "4e", 0, 0.6158, 0.25], ["O", "8f", 0.0628, 0.177, 0.0388], ["O", "8f", 0.1864, 0.2136, 0.7233], ["F", "8f", 0.1559, 0.4684, 0.9595]], "relaxed_in": "r²SCAN+rVV10", "starting_structure": "a guess, made by putting other elements into another crystal's structure, and relaxing or resizing it with learned potentials"}, "values": {"electronic_permittivity": 2.7, "refractive_index": 1.64, "principal_refractive_indices": [1.606, 1.638, 1.681], "birefringence": 0.075, "reflectance_below_the_gap": 0.059, "electronic_polarisability_Å3_per_formula_unit": 12.4, "electronic_permittivity_tensor": [[2.72, 0, -0.07], [0, 2.58, 0], [-0.07, 0, 2.78]], "born_charges_e": [{"site": "Ag", "mean": 1.38, "tensor": [[1.42, 0.1, -0.06], [0.08, 1.2, -0.03], [-0.03, -0.02, 1.53]]}, {"site": "P", "mean": 3.43, "tensor": [[3.55, -0.35, 0.01], [0.11, 3.23, -0.11], [-0.2, -0.33, 3.53]]}, {"site": "O1", "mean": -1.67, "tensor": [[-2.42, 0, -0.93], [0, -1.04, 0], [-0.86, 0, -1.55]]}, {"site": "O2", "mean": -1.51, "tensor": [[-1.35, -0.03, 0.2], [-0.14, -1.31, 0.4], [0.33, 0.44, -1.87]]}, {"site": "O3", "mean": -1.51, "tensor": [[-1.64, 0.05, 0.47], [-0.03, -1.23, -0.13], [0.44, -0.09, -1.68]]}, {"site": "F", "mean": -0.96, "tensor": [[-0.77, -0.38, -0.15], [-0.34, -1.38, -0.35], [-0.11, -0.35, -0.73]]}]}, "ground_state": {"method": "r²SCAN+rVV10", "program": "dft", "energy_above_hull_meV_per_atom": 2, "magnetic_order": "none"}, "run_times": {"this_property": ["HSE06 single point (22 atoms, 18 k-points): 25 s on 16 vCPUs (Intel Xeon).", "HSE06 DFPT permittivity and Born charges with their ground state (22 atoms, 18 k-points, further k-points of its own for the field's response): 80 s on 16 vCPUs (AMD EPYC).", "Together these used 28 vCPU-minutes."]}}